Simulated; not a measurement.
{"formula": "Th2Co7", "space_group": "R-3m", "property": "relaxed structure and formation energy", "method": {"name": "r²SCAN", "program": "our DFT code", "known_error": "On magnetic metals in our tests, it missed measured formation enthalpies by 0.08 eV per atom and volumes by 2% on average. Its competing phases and elements may have used any of our builds. Put on one zero, their energies agreed within 0.13 meV per atom in nine of ten, but about one magnetic run in fifty ended in another state."}, "notes": ["A learned potential took the relaxation's first steps, and DFT finished it. No distortion of lower symmetry was looked for, except any that an order of spins or orbitals brings, so the crystal may be unstable against one.", "The values with spin–orbit coupling rest on a further run, with no atom moved and the spins started along c. All the others leave it out. In our tests on ThN and ThTe, the coupling raised the formation energy by 0.01 eV per atom in our DFT code, but by 0.06 and 0.03 in VASP.", "The hull is built from a list of measured and predicted phases of these elements, in the same method. Most of those were relaxed by a learned potential and then loosely by DFT, which in a few left the potential's cell as it was.", "In our tests the cohesive energies of 22 transition metals missed by 0.4 eV per atom on average, and a compound carries its elements' errors in proportion.", "In our tests the cohesive energies of Th to Cm missed by up to 1 eV per atom.", "The states at the Fermi level are averaged over about 0.1 eV.", "A label such as Th1 counts that element's sites, in the structure's order.", "The formation energy is relative to fcc Th and ferromagnetic fcc Co (lower in r²SCAN than its usual form).", "r²SCAN puts the magnetic metals Cr, Fe and Co too low in energy beside many of their compounds, so one that has been made can seem unstable, most of all where that element is among its competing phases. In our tests, the formation energies of CoSb, Co₂P, Zr₂Co, HfCo₂, FeGe, FeSi and Cr₃Si lay about 0.1 to 0.2 eV per atom above measured ones, but those of Pt's alloys with Cr or Fe (CrPt₃, FePt, FePt₃ and Fe₃Pt) lay about as far below.", "Thorium has no stable isotope, so this crystal is radioactive.", "r²SCAN can give a metal moments that are too large, or that the real one lacks, and can choose the wrong order."], "caution": "Some of these results are doubtful; see the notes after them.", "values": {"formation_energy_eV_per_atom": -0.043, "energy_above_hull_meV_per_atom": 46, "cohesive_energy_eV_per_atom": 5.04, "band_gap_eV": 0.0, "states_at_fermi_level_per_eV_per_atom": 1.04, "unenhanced_sommerfeld_coefficient_mJ_per_K2_per_mol_of_atoms": 2.45, "density_g_per_cm3": 10.87, "volume_Å3_per_atom": 14.87, "magnetic_order": "antiferromagnetic", "kind_of_order_is_decided_in_this_method": true, "net_moment_μB_per_formula_unit": 0.0, "formation_energy_with_spin_orbit_eV_per_atom": -0.057, "band_gap_with_spin_orbit_eV": 0.0, "states_at_fermi_level_with_spin_orbit_per_eV_per_atom": 1.03, "dimensions_of_bonding": 3, "is_polar": false, "nearest_neighbours_Å": {"Co–Co": 2.41, "Th–Co": 2.84}, "neighbours": {"Th1": "12 Co (6 at 2.90, 3 at 2.94 and 3 at 3.35 Å) and 4 Th (3 at 3.21 and 1 at 3.60 Å)", "Th2": "18 Co (6 at 2.84 and 12 at 3.20 Å) and 1 Th at 3.60 Å", "Co1": "6 Co at 2.69 Å and 6 Th at 2.94 Å [icosahedron]", "Co2 and Co3": "9 Co at 2.41 to 2.84 Å and 3 Th at 2.84 Å", "Co4": "8 Co (2 at 2.41, 2 at 2.43 and 4 at 2.46 Å) and 4 Th at 3.20 Å [icosahedron]", "Co5": "7 Co at 2.45 to 2.69 Å and 5 Th (2 at 2.90, 2 at 3.20 and 1 at 3.35 Å) [icosahedron]"}, "lowest_mixture_of_other_formulas": [{"formula": "Th2Co17", "space_group": "R-3m", "share_of_atoms": 0.704, "formation_energy_eV_per_atom": -0.056, "structure_is_from": "the Materials Project"}, {"formula": "ThCo", "space_group": "Cmcm", "share_of_atoms": 0.296, "formation_energy_eV_per_atom": -0.168, "structure_is_from": "the Materials Project"}], "energy_above_that_mixture_meV_per_atom": 46}, "measured": ["Measured on Th2Co7 (P63/mmc): volume 14.98 Å³/atom (diffraction)."], "structure": {"cell": {"a": 4.918, "c": 38.347}, "sites": [["Th", "6c", 0, 0, 0.3528], ["Th", "6c", 0, 0, 0.4466], ["Co", "3a", 0, 0, 0], ["Co", "6c", 0, 0, 0.116], ["Co", "6c", 0, 0, 0.218], ["Co", "9d", 0.5, 0, 0.5], ["Co", "18h", 0.1659, 0.8341, 0.9403]], "relaxed_in": "r²SCAN", "before_relaxation": {"source": "a calculated one from the Materials Project", "space_group": "R-3m", "cell": {"a": 4.964, "c": 37.265}, "sites": [["Th", "6c", 0, 0, 0.3538], ["Th", "6c", 0, 0, 0.4492], ["Co", "3a", 0, 0, 0], ["Co", "6c", 0, 0, 0.1119], ["Co", "6c", 0, 0, 0.2217], ["Co", "9d", 0.5, 0, 0.5], ["Co", "18h", 0.166, 0.834, 0.9415]]}}, "notes_on_the_results": {"notes": ["Another structure of this formula, a measured one (COD 2106137) in space group P6_3/mmc, lies 6 meV per atom above the crystal.", "In its magnetic order, a distortion shifts atoms by up to 0.02 Å, which is averaged out in the structure that is given."]}, "run_times": {"relaxation_and_ground_state": ["Our DFT code, r²SCAN single point, 2 runs (18 atoms, spin-polarised): 58 s (49 k-points) and 75 s (128 k-points, light settings) on 4 vCPUs (Intel Xeon).", "Our DFT code, r²SCAN single point, 9 runs (spin-polarised): from 29 s to 4.1 min (both of those: 18 atoms, 144 k-points, light settings) on 16 vCPUs (Intel Xeon), summing to 21 min.", "Our DFT code, r²SCAN single point (18 atoms, 144 k-points, spin-polarised, light settings): 23 min on 32 vCPUs (Intel Xeon).", "Our DFT code, r²SCAN relaxation (18 atoms, 169 k-points, spin-polarised, 10 steps): 5.1 min on 16 vCPUs (Intel Xeon).", "Our DFT code, r²SCAN single point, 2 runs (18 atoms, light settings): 12 s (144 k-points) and 24 s (128 k-points, spin-polarised) on 4 vCPUs (Intel Xeon).", "Our DFT code, r²SCAN single point, 24 runs (spin-polarised): from 6 s (18 atoms, 144 k-points, light settings) to 3.1 min (36 atoms, 72 k-points, light settings) on 16 vCPUs, summing to 13 min.", "Our DFT code, r²SCAN single point, with its SCF unconverged (18 atoms, 144 k-points, spin-polarised, light settings): 14 min on 16 vCPUs (Intel Xeon).", "Our DFT code, r²SCAN relaxation, 4 runs (spin-polarised): from 51 s (18 atoms, 169 k-points, 8 steps) to 10 min (36 atoms, 80 k-points, 15 steps) on 16 vCPUs (Intel Xeon), summing to 21 min.", "Our DFT code, r²SCAN single point with band energies (36 atoms, 200 k-points, bands at 48 k-points, spin-polarised): 91 s on 16 vCPUs (AMD EPYC).", "Our DFT code, r²SCAN single point with density of states (36 atoms, 49 k-points, 392-point k-mesh for the density of states, spin-polarised): 47 s on 16 vCPUs (AMD EPYC).", "Our DFT code, r²SCAN+SOC single point with density of states (36 atoms, 49 k-points, 392-point k-mesh for the density of states): 2.3 min on 16 vCPUs (AMD EPYC).", "Together these used 33 vCPU-hours."]}}